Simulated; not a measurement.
{"formula": "MgZnGe2O6", "space_group": "C2/c", "property": "lattice thermal conductivity", "of": {"temperature_K": 300}, "method": {"name": "the phonons' Boltzmann equation with three-phonon, four-phonon and isotope scattering, and wave-like tunnelling between branches, on forces from r²SCAN", "program": "The DFT code, phono3py 4.13 and FourPhonon 1.3, with our own scripts for the force constants", "known_error": "In our test of r²SCAN near 300 K on 44 crystals that are bonded in three dimensions, it lay typically 13% above single crystals' measured values and 50% above polycrystals', and one in ten was off by a factor of 2."}, "notes": ["Mg and Zn are ordered here on sites with like surroundings, over which a real sample may mix them at random. The conductivity is the ordered model's. Scattering by disorder is left out, so the disordered alloy's may be several times lower, above all where it mixes unlike masses.", "The conductivity is a mean over directions, for the perfect lattice as it is at 0 K, whether or not that survives to this temperature.", "The force constants were fitted to the forces in 70 randomly displaced supercells, with Born charges found by perturbation theory with r²SCAN.", "The strongest bonds set the cubic forces' share, which says little of a loosely held atom.", "The carriers' medians are weighted by the heat that each mode carries, and that of the free path needn't be the product of the other two. These medians follow whichever modes still carry the heat, so more scattering can raise them.", "Branches are counted from the lowest at each wavevector.", "The phonons' mesh has 350 wavevectors, and a listed mode's share of the heat is that of all its equivalent wavevectors together. The modes nearest Γ also stand for the longer waves that the mesh misses, so their shares, and those of the lowest frequencies, depend on the mesh.", "Tunnelling between branches is in the conductivity, and is left out of the shares of the heat and of the medians.", "An element's sites are numbered in the order in which the structure lists them.", "Wavevectors q are in the reciprocal axes of the conventional cell.", "The remaining notes are on the crystal's structure and ground state.", "The gap in r²SCAN is typically 20 to 30% too narrow, by our tests."], "structure": {"cell": {"a": 9.701, "b": 9.017, "c": 5.175, "beta": 102.51}, "sites": [["Mg", "4e", 0, 0.0931, 0.25], ["Zn", "4e", 0, 0.7343, 0.25], ["Ge", "8f", 0.1998, 0.4067, 0.2802], ["O", "8f", 0.1164, 0.0873, 0.6323], ["O", "8f", 0.1168, 0.2551, 0.1152], ["O", "8f", 0.1401, 0.4327, 0.5823]], "relaxed_in": "r²SCAN", "starting_structure": "a calculated one from the Alexandria database"}, "values": {"conductivity_W_per_m_K": 5.5, "conductivity_by_axis_W_per_m_K": {"a": 4.8, "b": 4.5, "c": 6.5}, "principal_conductivities_W_per_m_K": [4.1, 4.5, 8.0], "isotopically_pure_conductivity_W_per_m_K": 5.6, "conductivity_in_100_nm_grains_W_per_m_K": 3.7, "conductivity_by_axis_within_one_100_nm_grain_W_per_m_K": {"a": 3.3, "b": 2.6, "c": 4.8}, "frequency_below_which_heat_is_carried_in_100_nm_grains_cm-1": {"50%": 81, "90%": 289}, "percent_of_heat_by_the_lowest_three_branches_in_100_nm_grains": 61, "lattice_thermal_diffusivity_mm2_per_s": 2.0, "isochoric_heat_capacity_MJ_per_m3_K": 2.73, "heat_carriers": {"median_free_path_nm": 43, "median_speed_km_per_s": 3.4, "median_lifetime_ps": 9.9, "percent_of_heat_capacity_that_carries_half_the_heat": 0.51}, "frequency_below_which_heat_is_carried_cm-1": {"50%": 65, "90%": 234}, "percent_of_heat_by_frequency_cm-1": {"0 to 50": 34, "50 to 100": 40, "100 to 150": 9, "150 to 200": 4, "200 to 250": 4, "250 to 300": 3, "300 to 350": 2, "over 350": 4}, "percent_of_heat_by_branch": {"1": 15, "2": 38, "3": 21, "4": 3, "5": 2, "6": 1, "7 to 60": 20}, "modes_that_carry_the_most_heat": [{"branch": 2, "at": "q = (0, 1/5, 0)", "equivalent_wavevectors": 2, "frequency_cm-1": 32, "speed_km_per_s": 4.3, "lifetime_ps": 110, "percent_of_heat": 7.1}, {"branch": 2, "at": "q = (1/5, 1/5, 0)", "equivalent_wavevectors": 4, "frequency_cm-1": 36, "speed_km_per_s": 3.4, "lifetime_ps": 58, "percent_of_heat": 4.2}, {"branch": 3, "at": "q = (0, 0, 1/7)", "equivalent_wavevectors": 2, "frequency_cm-1": 67, "speed_km_per_s": 6.9, "lifetime_ps": 17, "percent_of_heat": 3.9}, {"branch": 3, "at": "q = (1/5, 0, 0)", "equivalent_wavevectors": 2, "frequency_cm-1": 48, "speed_km_per_s": 6.6, "lifetime_ps": 24, "percent_of_heat": 3.5}, {"branch": 2, "at": "q = (0, 1/5, 1/7)", "equivalent_wavevectors": 4, "frequency_cm-1": 44, "speed_km_per_s": 3.6, "lifetime_ps": 30, "percent_of_heat": 2.8}, {"branch": 3, "at": "q = (1/5, 1/5, 0)", "equivalent_wavevectors": 4, "frequency_cm-1": 65, "speed_km_per_s": 6.1, "lifetime_ps": 12, "percent_of_heat": 2.7}, {"branch": 2, "at": "q = (0, 0, 1/7)", "equivalent_wavevectors": 2, "frequency_cm-1": 38, "speed_km_per_s": 4.0, "lifetime_ps": 36, "percent_of_heat": 2.6}, {"branch": 3, "at": "q = (0, 1/5, 0)", "equivalent_wavevectors": 2, "frequency_cm-1": 43, "speed_km_per_s": 5.7, "lifetime_ps": 22, "percent_of_heat": 2.5}], "heat_capacity_weighted_anharmonic_linewidth_percent_of_frequency": 1.8, "cubic_forces_at_classical_thermal_displacements_percent_of_harmonic": 15, "four_phonon_percent_of_heat_carrying_phonons_scattering": 10, "tunnelling_percent_of_conductivity": 8}, "ground_state": {"method": "r²SCAN", "program": "dft", "energy_above_hull_meV_per_atom": 20, "magnetic_order": "none"}, "notes_on_the_results": {"notes": ["The direction of the lowest principal value lies 25° from a.", "The conductivity would be 11% higher without four-phonon scattering, and 1% lower in the relaxation-time approximation.", "Our own correction for the longest sound waves, which phono3py's mesh samples poorly, gives 17% of the conductivity.", "The grains' walls are taken to scatter every phonon. The conductivity in grains includes 0.43 W/(m K) of tunnelling, which was calculated again with the walls' scattering added to the modes' widths. The values by axis within one grain include tunnelling.", "Tunnelling isn't calculated again for the mean values without four-phonon scattering and with one isotope of each element, but is held at 0.43 W/(m K).", "By the fitted force constants, the lowest optical mode at Γ is 96 cm⁻¹, with 65% of its kinetic energy on Zn and 28% on Ge; and the lowest mode of the waves that double the cell, at q = (1/2, 1/2, 0), is 64 cm⁻¹, with 47% of its kinetic energy on Ge, 26% on Zn and 23% on O (11% on O3). A mode can be low because its atoms are heavy, so these shares needn't show which atom is held most loosely.", "A separate calculation of its harmonic spectrum, by frozen waves, found no imaginary mode at its own wavevectors."]}, "run_times": {"this_property": ["Drawing of randomly displaced supercells: 2 s on 4 vCPUs (Intel Xeon).", "r²SCAN single point, 68 runs: from 5 s (60 atoms, 2×2×2 k-mesh) to 26 s (100 atoms, 2×2×2 k-mesh) on 16 vCPUs (AMD EPYC), summing to 14 min.", "r²SCAN single point, 6 runs: from 18 s (60 atoms, 6 k-points) to 22 s (100 atoms, 2 k-points) on 4 vCPUs (AMD EPYC), summing to 2.0 min.", "r²SCAN DFPT permittivity and Born charges with their ground state (20 atoms, 48 k-points, further k-points of its own for the field's response): 20 s on 16 vCPUs (AMD EPYC).", "phono3py and FourPhonon, phonon Boltzmann transport with three-phonon scattering and randomly sampled four-phonon processes, after a fit of force constants to given forces (20 atoms, 350 three-phonon q-points): 5.9 min on 16 vCPUs (AMD EPYC).", "Together these used 5.4 vCPU-hours."]}}